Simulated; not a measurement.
{"formula": "Li2CeAlH8", "space_group": "P-1", "property": "refractive index and optical absorption", "method": {"name": "r²SCAN by independent particles, moved to HSE06's gap, without excitons, local fields, phonons or spin–orbit coupling", "program": "dft", "known_error": "We have no test on magnets, and in our tests on 54 other crystals with direct gaps over 1.2 eV, it missed the refractive index measured below the gap by 3% on average."}, "notes": ["Spin–orbit coupling, which is left out, splits a partly filled f shell, and may change the gap and this spectrum markedly.", "The onsets share the error of HSE06's gap. We have no test on such magnets, and in our tests on 44 magnetic insulators of 3d metals HSE06 missed the measured gap by 0.7 eV on average.", "Coordinates of k are in the reciprocal axes of the conventional cell.", "The remaining notes are on the crystal's structure and ground state.", "r²SCAN leaves the 4f electron of trivalent Ce at the Fermi level, which can make an insulator a metal. A partly filled 4f shell has several states in r²SCAN, and a calculation can end in one that is up to 0.1 eV per atom above the lowest.", "r²SCAN can choose the wrong magnetic order, or give one to a crystal that really has none."], "caution": "Some of these results are doubtful; see the notes after them.", "structure": {"cell": {"a": 4.48, "b": 4.495, "c": 5.836, "alpha": 88.93, "beta": 72.38, "gamma": 86.07}, "sites": [["Li", "2i", 0.4217, 0.5181, 0.2514], ["Ce", "1a", 0, 0, 0], ["Al", "1f", 0.5, 0, 0.5], ["H", "2i", 0.174, 0.2269, 0.6198], ["H", "2i", 0.2159, 0.4856, 0.0331], ["H", "2i", 0.2822, 0.721, 0.6406], ["H", "2i", 0.4236, 0.9569, 0.2174]], "relaxed_in": "r²SCAN", "starting_structure": "a calculated one from the Alexandria database"}, "values": {"refractive_index_at_long_wavelengths": 2.05, "electronic_permittivity": 4.19, "refractive_index_at_589_nm": 2.12, "refractive_index_at_589_nm_by_polarisation": {"at 34° from a": 2.05, "at 56° from c": 2.14, "at 29° from b": 2.16}, "birefringence_at_long_wavelengths": 0.106, "birefringence_at_589_nm": 0.118, "abbe_number": null, "onset_of_direct_absorption_at_1_per_μm_eV": 2.72, "onset_above_band_gap_eV": 0.32, "onset_of_direct_absorption_at_10_per_μm_eV": 4.85, "direct_absorption_at_589_nm_per_μm": 0, "efficiency_of_an_ideal_solar_cell_0.5_μm_thick_by_direct_absorption_percent": 5.2}, "ground_state": {"method": "r²SCAN", "program": "dft", "energy_above_hull_meV_per_atom": 53, "magnetic_order": "ferromagnetic", "kind_of_order_is_decided_in_this_method": false}, "notes_on_the_results": {"notes": ["Every transition is moved up by 1.79 eV, which makes the least direct gap 2.72 eV, as in HSE06. The band gap in HSE06 is 2.40 eV, and without a phonon or the flip of a spin nothing is absorbed between the two.", "The transition across r²SCAN's least direct gap, at a point near k = (0.03, −0.3, 0.05), is forbidden or nearly so: its Kane energy 2|p|²/m is under 0.01 eV. No transition at that point up to 3.0 eV higher has a mean Kane energy of 1 eV.", "The polarisations' onsets lie close together: their spread, from where one reaches 1 per μm to where all do, is 0.03 eV.", "Up to 10 eV, the mean ε₂, smoothed by 0.1 eV, has peaks of 0.34 at 2.8 eV and 5.6 at 7.8 eV.", "The mean index rises by 0.0733 from 656 to 486 nm, for an Abbe number of 15.3, which doesn't count, since the crystal absorbs at or near those wavelengths.", "Sunlight (AM1.5G) offers 7.5 mA/cm² above the band gap of 2.40 eV, of which a film 500 nm thick on a mirror, with no reflection at its front, absorbs 2.7 by direct transitions. With only the radiative loss of a perfect absorber with that gap, a film's efficiency would be 5.2%. That is as uncertain as the absorption near the edge.", "The shift exceeds the gap that it corrects, so the strength of the absorption near the edge is uncertain. Where that absorption is strong, the index is uncertain too, even at long wavelengths. In a magnet one shift for all transitions is crude, and those within an ion's own shell, which colour many such crystals, are missing. r²SCAN misplaces the f levels of Ce, so the transitions from or to them are unreliable.", "The remaining notes are on the crystal's structure and ground state.", "The magnetic order is undecided, since the lowest states are too close to rank with confidence.", "Beside the open 4f shell of trivalent Ce, the gap in r²SCAN usually opens at the 4f levels, and one of this size was typically a third of HSE06's in our tests."]}, "run_times": {"this_property": ["HSE06 single point with band energies (12 atoms, 75 k-points, bands at 12 k-points, spin-polarised): 2.5 min on 16 vCPUs (Intel Xeon).", "r²SCAN single point with independent-particle optics, 2 runs (12 atoms, 378 k-points, spin-polarised): 80 s (1 k-point for the optics, 27 empty bands) and 2.4 min (41 empty bands, k·p interpolation between the k-points) on 16 vCPUs (Intel Xeon).", "Together these used 98 vCPU-minutes."]}}